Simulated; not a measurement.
{"formula": "LiBaInO3", "space_group": "P2_1/m", "property": "band gap", "method": {"name": "HSE06, without phonons or spin–orbit coupling, but for the values that name the coupling", "program": "dft", "known_error": "In our tests on crystals other than halides to which it gave 4 to 6 eV, HSE06 missed 14 measured band gaps by 0.4 eV on average, nearly always too narrow, and 28 edges of absorption by as much, either way."}, "notes": ["Coordinates of k are in the reciprocal axes of the conventional cell."], "values": {"band_gap_eV": 4.28, "gap_type": "indirect", "valence_top_at": "zone-boundary point k = (0.5, 0.5, −0.5)", "conduction_bottom_at": "Γ", "least_direct_gap_eV": 4.34, "least_direct_gap_at": "Γ", "band_gap_with_spin_orbit_eV": 4.28}, "structure": {"cell": {"a": 7.113, "b": 3.413, "c": 7.351, "beta": 107.35}, "sites": [["Li", "2e", 0.0876, 0.25, 0.0962], ["Ba", "2e", 0.2055, 0.25, 0.7476], ["In", "2e", 0.6727, 0.25, 0.6579], ["O", "2e", 0.1251, 0.25, 0.3625], ["O", "2e", 0.5373, 0.25, 0.3482], ["O", "2e", 0.8121, 0.25, 0.9598]], "relaxed_in": "r²SCAN", "starting_structure": "a calculated one from the Alexandria database"}, "ground_state": {"method": "r²SCAN", "program": "dft", "energy_above_hull_meV_per_atom": 7, "band_gap_eV": 3.38, "magnetic_order": "none"}, "notes_on_the_results": {"notes": ["Spin–orbit coupling doesn't change the gap in r²SCAN on this structure, and so is taken not to change HSE06's."]}, "run_times": {"this_property": ["HSE06 single point with band energies (12 atoms, 48 k-points, bands at 6 k-points): 9 s on 16 vCPUs (AMD EPYC).", "r²SCAN+SOC single point with band energies (12 atoms, 60 k-points, with a search for the band edges over many further k-points): 7 s on 16 vCPUs (AMD EPYC).", "Together these used 4.3 vCPU-minutes.", "Of these, the runs added for a study of the band edges with spin–orbit coupling (methods run: r²SCAN+SOC) used 1.9 vCPU-minutes.", "A calculation may also rest on runs that weren't added for it."]}}